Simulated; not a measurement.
{"formula": "SrCaGa2Si2", "space_group": "P6_3/mmc", "property": "Bader charges", "method": {"name": "r²SCAN, with Bader's analysis of the density", "program": "our DFT code", "known_error": "In our tests on over 100 crystals, our DFT code's and VASP's mean charges of an element differed by 0.01 e in the median, and by about 0.3 e at most, in perchlorates, where our DFT code's match a calculation with all the electrons."}, "notes": ["A Bader charge is not an oxidation state: in a salt it's usually smaller, and in an alloy it also counts how the atoms share the space.", "Our own script averages the atoms' charges, and gives any maximum of the density on a bond between two like atoms of a non-metal or metalloid to those atoms.", "Electrons between the atoms, as in an electride, count as an atom's unless the density has a maximum there."], "values": {"mean_charges_e": {"Sr": 1.35, "Ca": 1.36, "Ga": -0.43, "Si": -0.92}, "mean_basin_volumes_Å3": {"Sr": 20.1, "Ca": 14.2, "Ga": 22.8, "Si": 28.1}}, "structure": {"cell": {"a": 4.15, "c": 18.243}, "sites": [["Sr", "2a", 0, 0, 0], ["Ca", "2b", 0, 0, 0.25], ["Ga", "4f", "1/3", "2/3", 0.1468], ["Si", "4f", "1/3", "2/3", 0.6207]], "relaxed_in": "r²SCAN", "starting_structure": "a calculated one from the Open Quantum Materials Database"}, "ground_state": {"method": "r²SCAN", "program": "our DFT code", "energy_above_hull_meV_per_atom": 0, "magnetic_order": "none"}, "run_times": {"this_property": ["Our DFT code, r²SCAN single point with Bader charges (12 atoms, 432 k-points): 29 s on 4 vCPUs (AMD EPYC)."]}}